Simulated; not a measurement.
{"formula": "YbAgGe", "space_group": "P-62m", "property": "relaxed structure and ground state", "method": {"name": "vdW-DF-cx", "program": "VASP 6.6.1", "in_general": "The crystal is relaxed with density functional theory in VASP, a plane-wave PAW code, using vdW-DF-cx, a nonlocal van der Waals functional, with spin. DFT starts from a learned potential's guess (PET-MAD or PET-OMat) where that lies near the starting structure, and from the starting structure too where the guess goes far. A few collinear magnetic orders are tried wherever a moment survives, and the relaxation keeps the starting symmetry unless such an order lowers it. All this is at 0 K, for perfectly ordered crystals, without zero-point energy, spin–orbit coupling or a Hubbard U. VASP gives the energies, forces and stresses, and our own optimiser moves the atoms and the cell, with the stress corrected for the finite cutoff."}, "notes": ["Yb's 4f electrons are in the valence. Functionals often place such levels poorly, and we haven't tested vdW-DF-cx on them."], "values": {"volume_Å3_per_atom": 19.97, "density_g_per_cm3": 9.8, "formation_energy_eV_per_atom": -0.56, "band_gap_eV": 0.0, "magnetic_order": "none"}, "structure": {"cell": {"a": 7.017, "c": 4.214}, "sites": [["Yb", "3f", 0.4213, 0, 0], ["Ag", "3g", 0.7543, 0, 0.5], ["Ge", "1a", 0, 0, 0], ["Ge", "2d", "1/3", "2/3", 0.5]], "relaxed_in": "vdW-DF-cx", "starting_structure": "a measured one from the Crystallography Open Database", "before_relaxation": {"space_group": "P-62m", "cell": {"a": 7.052, "c": 4.139}, "sites": [["Yb", "3f", 0.4184, 0, 0], ["Ag", "3g", 0.7499, 0, 0.5], ["Ge", "1a", 0, 0, 0], ["Ge", "2d", "1/3", "2/3", 0.5]]}}, "measured": ["Measured at an unlisted temperature: a = 7.052 Å and c = 4.139 Å (Zeitschrift für Kristallographie 212, 58, 1997; COD 8103393). The relaxed volume is 0.8% larger. In the measured cell, the relaxed fractional coordinates put every atom within 0.04 Å of its measured place."], "notes_on_the_results": {"notes": ["Relaxed YbAgGe: space group P-62m, 9 atoms in the primitive cell, 19.97 Å³ per atom, 9.80 g/cm³", "Neighbours: Yb has 5 Ge (1 at 2.96 and 4 at 2.97 Å), 6 Ag (2 at 3.15 and 4 at 3.33 Å) and 4 Yb at 3.64 Å. Ag has 4 Ge (2 at 2.70 and 2 at 2.72 Å), 2 Ag at 2.99 Å and 6 Yb (2 at 3.15 and 4 at 3.33 Å). Ge1 has 6 Ag at 2.72 Å and 3 Yb at 2.96 Å. Ge2 has 3 Ag at 2.70 Å and 6 Yb at 2.97 Å.", "Formation energy: −0.560 eV per atom, from fcc Yb (space group Fm-3m), fcc Ag (space group Fm-3m) and Ge (space group Fd-3m).", "Magnetism: no moments. No lower state came from starting with parallel spins.", "Band gap (vdW-DF-cx): none, so it is a metal. The density of states at the Fermi level, averaged over about 0.1 eV, is 1.13 per eV per atom."]}, "run_times": {"this_calculation": ["VASP, vdW-DF-cx single point, 4 runs (9 atoms): from 2.3 min (36 k-points, spin-polarised, light settings) to 8.4 min (360 k-points) on 16 vCPUs, summing to 17 min.", "The learned potential PET-OMat, finite-difference Hessian to precondition DFT's relaxation (9 atoms): 13 s on 4 vCPUs (AMD EPYC).", "VASP, vdW-DF-cx relaxation (9 atoms, 112 k-points, 7 steps): 19 min on 16 vCPUs (AMD EPYC).", "VASP, vdW-DF-cx single point with band energies (9 atoms, 360 k-points, bands at 88 k-points): 8.1 min on 16 vCPUs (AMD EPYC).", "Together these used 12 vCPU-hours."]}}